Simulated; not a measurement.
{"formula": "LaYCo2Si4", "space_group": "Pm", "property": "relaxed structure and formation energy", "method": {"name": "r²SCAN", "program": "dft", "known_error": "On magnetic metals in our tests, it missed measured formation enthalpies by 0.08 eV per atom and volumes by 2% on average. Its competing phases and elements may have used any of our builds. Put on one zero, their energies agreed within 0.13 meV per atom in nine of ten, but about one magnetic run in fifty ended in another state."}, "notes": ["A learned potential took the relaxation's first steps, and DFT finished it. No distortion of lower symmetry was looked for, except any that an order of spins or orbitals brings, so the crystal may be unstable against one.", "The hull is built from a list of measured and predicted phases of these elements, in the same method. Most of those were relaxed by a learned potential and then loosely by DFT, which in a few left the potential's cell as it was.", "In our tests the cohesive energies of 22 transition metals missed by 0.4 eV per atom on average, and a compound carries its elements' errors in proportion.", "The states at the Fermi level are averaged over about 0.1 eV.", "A label such as Co1 counts that element's sites, in the structure's order.", "Our list of phases has no other structure of this formula, so none was compared.", "r²SCAN puts the magnetic metals Cr, Fe and Co too low in energy beside many of their compounds, so one that has been made can seem unstable, most of all where that element is among its competing phases. In our tests, the formation energies of CoSb, Co₂P, Zr₂Co, HfCo₂, FeGe, FeSi and Cr₃Si lay about 0.1 to 0.2 eV per atom above measured ones, but those of Pt's alloys with Cr or Fe (CrPt₃, FePt, FePt₃ and Fe₃Pt) lay about as far below.", "r²SCAN can give a metal moments that are too large, or that the real one lacks, and can choose the wrong order."], "structure": {"cell": {"a": 4.285, "b": 4.023, "c": 8.127, "beta": 103.68}, "sites": [["La", "1a", 0, 0, 0], ["Y", "1b", 0.2112, 0.5, 0.4141], ["Co", "1a", 0.724, 0, 0.5858], ["Co", "1b", 0.4747, 0.5, 0.8171], ["Si", "1a", 0.2811, 0, 0.6947], ["Si", "1a", 0.6511, 0, 0.3022], ["Si", "1b", 0.5626, 0.5, 0.1177], ["Si", "1b", 0.9185, 0.5, 0.704]], "relaxed_in": "r²SCAN", "before_relaxation": {"source": "a calculated one from the Open Quantum Materials Database", "space_group": "Pm", "cell": {"a": 4.306, "b": 4.024, "c": 8.097, "beta": 103.28}, "sites": [["La", "1a", 0, 0, 0], ["Y", "1b", 0.1987, 0.5, 0.4061], ["Co", "1a", 0.7181, 0, 0.5844], ["Co", "1b", 0.4684, 0.5, 0.8117], ["Si", "1a", 0.2726, 0, 0.6887], ["Si", "1a", 0.6451, 0, 0.2978], ["Si", "1b", 0.5551, 0.5, 0.1129], ["Si", "1b", 0.9145, 0.5, 0.703]]}}, "values": {"formation_energy_eV_per_atom": -0.71, "energy_above_hull_meV_per_atom": 30, "cohesive_energy_eV_per_atom": 5.23, "band_gap_eV": 0.0, "states_at_fermi_level_per_eV_per_atom": 0.4, "unenhanced_sommerfeld_coefficient_mJ_per_K2_per_mol_of_atoms": 0.93, "density_g_per_cm3": 5.59, "volume_Å3_per_atom": 17.02, "magnetic_order": "ferromagnetic", "kind_of_order_is_decided_in_this_method": true, "net_moment_μB_per_formula_unit": 1.31, "dimensions_of_bonding": 3, "is_polar": true, "nearest_neighbours_Å": {"Co–Si": 2.25, "Y–Si": 2.92, "La–Si": 3.0}, "neighbours": {"La": "10 Si at 3.00 to 3.47 Å, 5 Co (2 at 3.12, 1 at 3.29 and 2 at 3.44 Å) and 2 Y at 3.84 Å", "Y": "10 Si at 2.92 to 3.37 Å, 5 Co (2 at 3.06, 1 at 3.20 and 2 at 3.42 Å) and 2 La at 3.84 Å", "Co1": "5 Si at 2.25 to 2.34 Å, 2 Y at 3.06 Å, 2 Co at 3.11 Å and 1 La at 3.29 Å", "Co2": "5 Si at 2.30 to 2.38 Å, 2 Co at 3.11 Å, 2 La at 3.12 Å and 1 Y at 3.20 Å", "Si1": "4 Co (1 at 2.28, 2 at 2.31 and 1 at 2.34 Å), 2 Si at 2.55 Å, 2 Y at 3.00 Å and 1 La at 3.00 Å [1 more La at 3.47 Å]", "Si2": "1 Co at 2.25 Å, 2 Si at 2.48 Å, 4 Y (2 at 3.04 and 2 at 3.10 Å) and 2 La at 3.16 and 3.25 Å", "Si3": "1 Co at 2.38 Å, 2 Si at 2.48 Å, 4 La (2 at 3.05 and 2 at 3.11 Å) and 2 Y at 3.13 and 3.22 Å", "Si4": "4 Co (3 at 2.30 and 1 at 2.34 Å), 2 Si at 2.55 Å, 2 Y at 2.92 and 3.37 Å and 2 La at 3.09 Å"}, "lowest_mixture_of_other_formulas": [{"formula": "YCo2Si2", "space_group": "I4/mmm", "share_of_atoms": 0.562, "formation_energy_eV_per_atom": -0.76, "structure_is_from": "the Materials Project"}, {"formula": "La6Si11", "space_group": "P2_1/c", "share_of_atoms": 0.354, "formation_energy_eV_per_atom": -0.733, "structure_is_by_analogy": true}, {"formula": "YCo3Si6", "space_group": "P-3m1", "share_of_atoms": 0.042, "formation_energy_eV_per_atom": -0.557, "structure_is_from": "our own calculations"}, {"formula": "Y2Co3Si5", "space_group": "C2/c", "share_of_atoms": 0.042, "formation_energy_eV_per_atom": -0.712, "structure_is_from": "the Materials Project"}], "energy_above_that_mixture_meV_per_atom": 30}, "notes_on_the_results": {"notes": ["The formation energy is relative to double hcp La, hcp Y (ferromagnetic in r²SCAN, unlike the real metal; the moments lower that metal by about 40 meV per Y atom), ferromagnetic fcc Co (lower in r²SCAN than its usual form) and diamond Si."]}, "run_times": {"relaxation_and_ground_state": ["The learned potential PET-OMat, first guess at the structure, which DFT may not use (8 atoms): 8 s on 4 vCPUs (AMD EPYC).", "r²SCAN single point, 4 runs (8 atoms): from 18 s (252 k-points, light settings) to 41 s (240 k-points, spin-polarised, light settings) on 4 vCPUs (Intel Xeon), summing to 2.0 min.", "r²SCAN single point, 15 runs (spin-polarised): from 7 s (8 atoms, 280 k-points, light settings) to 89 s (32 atoms, 168 k-points) on 16 vCPUs, summing to 7.6 min.", "r²SCAN relaxation, 3 runs (spin-polarised): from 19 s (8 atoms, 280 k-points, 6 steps) to 1.9 min (32 atoms, 72 k-points, 5 steps) on 16 vCPUs, summing to 3.0 min.", "r²SCAN single point (8 atoms, 252 k-points, spin-polarised, light settings): 7.7 min on 4 vCPUs (Intel Xeon).", "r²SCAN single point, 3 runs (spin-polarised, light settings): from 63 s (32 atoms, 72 k-points) to 2.6 min (16 atoms, 144 k-points) on 16 vCPUs, summing to 5.8 min.", "r²SCAN single point with band energies (8 atoms, 672 k-points, bands at 450 k-points, spin-polarised): 31 s on 16 vCPUs (AMD EPYC).", "Together these used 5.2 vCPU-hours."]}}